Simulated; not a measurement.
{"formula": "CoGeTe3", "space_group": "R-3", "property": "infrared spectrum", "method": {"name": "r²SCAN+rVV10, from the harmonic vibrations at Γ and the Born charges, with the response to a field in r²SCAN", "program": "dft", "known_error": "In our tests of r²SCAN on 200 measured infrared and Raman lines of 41 crystals, half of the frequencies were within 1.6% and nine in ten within 7%, soft ones worst, but no intensity was compared with a measurement."}, "notes": ["By symmetry, the optical modes are 5Ag + 5Eg, seen in Raman spectra alone; and 4Au + 4Eu, seen in infrared spectra alone.", "Only a few kinds of bond are examined in naming a mode's motion, so it may also stretch others.", "The lines are at their harmonic, transverse frequencies. Stability away from Γ wasn't calculated. Intensities are areas, averaged over directions and for a mole of the formula as it's written. A relative one has the largest as 100, and is null where symmetry forbids the line. Brackets give the direction of the field that is absorbed. Only the main shares of the kinetic energy are given.", "The remaining notes are on the crystal's structure and ground state.", "With spin–orbit coupling a gap in r²SCAN+rVV10 is usually too narrow, so it needn't be nearer the real one than the gap without."], "caution": "Some of these results are doubtful; see the notes after them.", "values": {"infrared_active_lines": 8, "strongest_line_cm-1": null}, "structure": {"cell": {"a": 6.674, "c": 19.97}, "sites": [["Co", "6c", 0, 0, 0.1656], ["Ge", "6c", 0, 0, 0.44], ["Te", "18f", 0.0031, 0.3887, 0.4221]], "relaxed_in": "r²SCAN+rVV10", "starting_structure": "a calculated one from the Alexandria database"}, "ground_state": {"method": "r²SCAN+rVV10", "program": "dft", "energy_above_hull_meV_per_atom": 39, "magnetic_order": "none"}, "notes_on_the_results": {"notes": ["In r²SCAN+rVV10 the gap is only 0.29 eV, under the 0.3 eV that we ask of an infrared spectrum. So the spectrum's numbers are only as calculated, and none but the number of lines counts as a value.", "The Born charges, as means over directions and each element's atoms, are −1.34 for Co, 0.59 for Ge and 0.25 for Te. A line's dipole needn't follow from the mean Born charges, since their principal values run from −1.63 to −0.77 for Co, from 0.05 to 0.86 for Ge and from −0.37 to 0.91 for Te.", "Spin–orbit coupling more than halves the gap in r²SCAN+rVV10, so these values, which leave it out, may be far off.", "The remaining notes are on the crystal's structure and ground state.", "In r²SCAN+rVV10, a gap as narrow as this crystal's is often half the real one, or less."]}, "run_times": {"this_property": ["r²SCAN+rVV10 finite-difference Γ-point phonons with their ground state (10 atoms, 196 k-points): 2.4 min on 16 vCPUs (Intel Xeon).", "r²SCAN DFPT permittivity and Born charges with their ground state (10 atoms, 196 k-points, further k-points of its own for the field's response): 1.8 min on 16 vCPUs (Intel Xeon).", "Together these used 68 vCPU-minutes."]}}